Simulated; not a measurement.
{"formula": "Mn2NiAl", "space_group": "I-4m2", "property": "electric field gradients and quadrupole couplings", "method": {"name": "r²SCAN", "program": "our DFT code", "known_error": "In our tests on 74 crystals, none a known magnet or with a U, 83 quadrupole couplings lay typically 10% from the measured ones, but small ones can be far off, and in four salts with nearly degenerate d orbitals Fe's Mössbauer splittings were mostly 1.6 to 3 times too large."}, "notes": ["The gradients are for atoms at rest. Vzz is the tensor's principal value of largest size. A coupling is the size of eQVzz/h, for the isotope's tabulated quadrupole moment Q (Stone, IAEA, INDC(NDS)-0833, 2021). A site's number counts its element's sites in the structure's order.", "The gradient at Ni is less sure than the known error says. In our repeats of gradients over 0.3 × 10²¹ V/m² that passed our other checks, our DFT code's and VASP's sizes differed by over a quarter at 17 of 48 sites of Ni and 12 of 44 of Ir, against 4% of all others.", "The gradients are those of the magnetic state, whose order, uneven filling of the orbitals or slight distortion can give a site a gradient or an asymmetry that the structure's symmetry forbids. Where it makes a site's atoms differ, the largest is given. An NQR line leaves out the hyperfine field of that order, which would split it.", "The remaining notes are on the crystal's structure and ground state.", "r²SCAN can give a metal moments that are too large, or that the real one lacks, and can choose the wrong order.", "r²SCAN's large moments on Mn made several metals' volumes over 5% too large in our tests."], "caution": "Some of these results are doubtful; see the notes after them.", "structure": {"cell": {"a": 3.851, "c": 6.821}, "sites": [["Mn", "2a", 0, 0, 0], ["Mn", "2c", 0, 0.5, 0.25], ["Ni", "2b", 0, 0, 0.5], ["Al", "2d", 0, 0.5, 0.75]], "relaxed_in": "r²SCAN", "starting_structure": "a calculated one from the Alexandria database"}, "values": {"sites": {"Mn1": {"Vzz_1e21_V_per_m2": 1.27, "asymmetry": 0.0, "isotope": "55Mn", "quadrupole_coupling_size_MHz": 10.1, "highest_NQR_line_MHz": 3.03}, "Mn2": {"Vzz_1e21_V_per_m2": 0.33, "asymmetry": 0.0, "isotope": "55Mn", "quadrupole_coupling_size_MHz": 2.67, "highest_NQR_line_MHz": 0.801}, "Ni": {"Vzz_1e21_V_per_m2": -0.92, "asymmetry": 0.0, "isotope": "61Ni", "quadrupole_coupling_size_MHz": 3.59, "highest_NQR_line_MHz": 1.79}, "Al": {"Vzz_1e21_V_per_m2": 0.06, "asymmetry": 0.0, "Vzz_axis": "along c", "isotope": "27Al", "quadrupole_coupling_size_MHz": 0.22, "highest_NQR_line_MHz": 0.066}}}, "ground_state": {"method": "r²SCAN", "program": "our DFT code", "energy_above_hull_meV_per_atom": 31, "magnetic_order": "ferrimagnetic"}, "notes_on_the_results": {"notes": ["By Löwdin's projections, Al's p orbital along the axis of Vzz holds 0.99 electrons, and the two across it 0.97 each on average. These counts move charge from anions to cations, so they compare only between sites with like neighbours, and to about 0.03 electron. In our tests an imbalance of under 0.2 electron followed the gradient poorly.", "At Mn1, Mn2 and Ni, a coarser mesh of k-points may change the gradient by up to a quarter, or by 0.04 × 10²¹ V/m² where it is small.", "The remaining notes are on the crystal's structure and ground state.", "The crystal lies 31 meV per atom above another structure of this formula, one from our own calculations in space group P4/nmm."]}, "run_times": {"this_property": ["Our DFT code, r²SCAN single point with electric field gradients, 2 runs (4 atoms, spin-polarised): 45 s (7,776 k-points) and 1.8 min (21,296 k-points) on 16 vCPUs (AMD EPYC).", "Our DFT code, r²SCAN single point (4 atoms, 4,500 k-points, spin-polarised): 80 s on 4 vCPUs (AMD EPYC).", "Together these used 46 vCPU-minutes."]}}